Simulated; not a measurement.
{"formula": "HfZr2TaN4", "space_group": "P2/m", "property": "Bader charges", "method": {"name": "r²SCAN, with Bader's analysis of the density", "program": "our DFT code", "known_error": "In our tests on over 100 crystals, our DFT code's and VASP's mean charges of an element differed by 0.01 e in the median, and by about 0.3 e at most, in perchlorates, where our DFT code's match a calculation with all the electrons."}, "notes": ["A Bader charge is not an oxidation state: in a salt it's usually smaller, and in an alloy it also counts how the atoms share the space.", "Our own script averages the atoms' charges, and gives any maximum of the density on a bond between two like atoms of a non-metal or metalloid to those atoms.", "Electrons between the atoms, as in an electride, count as an atom's unless the density has a maximum there.", "The values leave out spin–orbit coupling."], "values": {"mean_charges_e": {"Hf": 2.11, "Zr": 1.89, "Ta": 1.99, "N": -1.97}, "mean_basin_volumes_Å3": {"Hf": 10.7, "Zr": 11.5, "Ta": 11.5, "N": 11.8}}, "structure": {"cell": {"a": 5.531, "b": 3.194, "c": 5.541, "beta": 109.42}, "sites": [["Hf", "1a", 0, 0, 0], ["Zr", "1f", 0, 0.5, 0.5], ["Zr", "1g", 0.5, 0, 0.5], ["Ta", "1e", 0.5, 0.5, 0], ["N", "2m", 0.2557, 0, 0.7626], ["N", "2n", 0.2473, 0.5, 0.2385]], "relaxed_in": "r²SCAN", "starting_structure": "a calculated one from the Alexandria database"}, "ground_state": {"method": "r²SCAN", "program": "our DFT code", "energy_above_hull_meV_per_atom": 115, "magnetic_order": "none"}, "run_times": {"this_property": ["Our DFT code, r²SCAN single point with Bader charges (8 atoms, 1,008 k-points): 8 s on 16 vCPUs (AMD EPYC)."]}}